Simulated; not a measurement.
{"material": "amorphous Ti₀.₈Si₀.₂O₂ on GaN", "family": "amorphous insulators on GaN and silicon carbide", "design": {"channel": "GaN", "host": "Ti", "guest": "Si", "share": 0.2, "nitrogen": 0}, "what": "one cell of amorphous Ti₀.₈Si₀.₂O₂", "formula": "Ti28O70Si7", "method": "Quenched from the melt with the learned potential PET-MAD, which also gave the vibrations, and relaxed with its cell in r²SCAN (our DFT code). The gap with vibrations is from one snapshot, so its difference from the gap at rest is noisy. A gap is at Γ. It passes over one filled level for every 20 anions, and up to as many empty ones that are spread over fewer than ten atoms. The number of empty levels that are passed over is 1 in r²SCAN, 0 in HSE06, and in dielectric-dependent PBE0 0 at rest and 0 in the snapshot. So those four gaps may not all end on the same level. With no empty level passed over in each, and the same filled ones, the gaps would be 3.50, 4.77, 5.75 and 5.53 eV. Our DFT code is version 0.2.0, and VASP is version 6.6.1, in our patched build r10. PET-MAD gives forces in two ways, as the gradient of its energy and by a quicker direct prediction, which needn't agree with it. This cell was quenched with the gradient, and the glasses in the method's own check against measurements with the direct forces. The optical permittivity is from r²SCAN in VASP.", "check_against_measurements": {"summary": "Barriers for holes were compared with 18 photoemission values from three groups, mostly of simple oxides on GaN. A change of insulator within one group's values was 0.63 eV off, against 1.03 eV for predicting no change, but among the metal oxides alone it was hardly better than predicting no change. Barriers for electrons failed the same check (1.6 eV off, no better than no change), and oxynitrides, the interface's own dipole and the other properties are unchecked.", "properties": {"barrier for holes": {"bar": "missed, with an error in a change of 0.63 eV, where 0.5 was allowed and predicting no change gives 1.03", "least_change_taken_as_resolved": "0.65 eV"}}, "failed": {"barrier for electrons": "an error in a change of 1.63 eV, against a bar of 0.50 and 1.60 for predicting no change"}}, "known_limit": "Against 12 measured cases on GaN and SiC, ten of this method's conduction edges were within about 0.8 eV, as often high as low. MgO's was about 3 eV too low, and that of an oxide of Al and Ti 1.5 eV too high. So a change in the barrier for electrons between insulators was no better than predicting none.", "caveats": ["By our own rule, a cell is partly crystallised if its cations' strongest Bragg peak is over half a perfect crystal's. Glassy ones have 0.15 to 0.4 of it, and some lie between.", "The hybrid's gaps of these glasses can miss those of real films by about 2 eV either way. Silica's is 9.9 eV against a measured 8.9 (Afanas'ev and Stesmans, 2000), and MgO's barriers on GaN are 2.3 eV for holes and 0.1 for electrons, against a measured 1.2 and 2.8 (Supardan and colleagues, 2019)."], "quench_ps": 14.7, "partly_crystallised": false, "density_g_cm3": 2.739, "optical_permittivity_zz": 3.686, "gap_ev": {"r2scan": 3.571, "hse06": 4.766, "dielectric_dependent_pbe0": 5.752, "dielectric_dependent_pbe0_with_vibrations": 5.53}, "cations": {"Si": {"anions_around": 4.0, "median_bond_angstrom": 1.626}, "Ti": {"anions_around": 4.643, "median_bond_angstrom": 1.84}}, "largest_force_left_ev_angstrom": 0.052, "structure_from_learned_potential": {"lattice_angstrom": [[11.73, 0.0, 0.0], [0.0, 11.73, 0.0], [0.0, 0.0, 11.73]], "sites_fractional": [["O", 0.6927, 0.1126, 0.5672], ["O", 0.9311, 0.4788, 0.4761], ["O", 0.7587, 0.4877, 0.071], ["O", 0.5516, 0.4136, 0.0249], ["O", 0.4426, 0.1096, 0.8545], ["O", 0.6206, 0.603, 0.3894], ["Ti", 0.6774, 0.6884, 0.5063], ["Ti", 0.674, 0.5194, 0.9455], ["Ti", 0.4641, 0.931, 0.1982], ["Ti", 0.8615, 0.4238, 0.1636], ["Ti", 0.8226, 0.1221, 0.4872], ["Si", 0.4593, 0.8601, 0.4608], ["Ti", 0.2128, 0.2565, 0.3618], ["O", 0.3792, 0.5244, 0.838], ["O", 0.1035, 0.992, 0.1241], ["O", 0.8763, 0.8455, 0.9891], ["Ti", 0.2226, 0.3973, 0.1733], ["O", 0.5962, 0.0103, 0.2227], ["O", 0.9026, 0.2535, 0.5271], ["Ti", 0.9326, 0.9791, 0.6929], ["O", 0.0616, 0.7373, 0.0988], ["O", 0.6747, 0.6058, 0.6342], ["Ti", 0.6623, 0.4553, 0.6646], ["Si", 0.5089, 0.542, 0.3378], ["O", 0.1491, 0.1323, 0.3012], ["O", 0.5609, 0.6308, 0.9717], ["O", 0.3995, 0.6329, 0.6312], ["O", 0.195, 0.577, 0.7547], ["O", 0.3571, 0.4185, 0.0808], ["O", 0.0527, 0.1413, 0.9529], ["Ti", 0.704, 0.1105, 0.1948], ["Ti", 0.5423, 0.1251, 0.5339], ["O", 0.8246, 0.9986, 0.8064], ["Ti", 0.3322, 0.6747, 0.764], ["O", 0.7629, 0.0593, 0.0597], ["O", 0.0988, 0.9175, 0.9217], ["O", 0.0506, 0.6733, 0.3621], ["O", 0.1421, 0.3474, 0.0507], ["Ti", 0.0918, 0.716, 0.7124], ["O", 0.4683, 0.9935, 0.4973], ["O", 0.1102, 0.7146, 0.5502], ["O", 0.7777, 0.1343, 0.3351], ["O", 0.4394, 0.1908, 0.0634], ["Ti", 0.2556, 0.4255, 0.7485], ["O", 0.547, 0.4173, 0.2888], ["O", 0.3272, 0.6384, 0.0244], ["O", 0.2627, 0.0693, 0.9844], ["Si", 0.1294, 0.0328, 0.9928], ["O", 0.1285, 0.3644, 0.2994], ["O", 0.3305, 0.8104, 0.4812], ["Si", 0.3998, 0.0837, 0.9824], ["O", 0.2339, 0.7592, 0.2638], ["O", 0.9721, 0.6012, 0.6605], ["Ti", 0.1876, 0.7806, 0.4219], ["O", 0.4076, 0.5325, 0.4309], ["O", 0.5684, 0.7971, 0.5221], ["O", 0.0305, 0.0962, 0.6946], ["O", 0.97, 0.4102, 0.8808], ["O", 0.2679, 0.1279, 0.714], ["O", 0.2998, 0.4325, 0.6011], ["Ti", 0.1429, 0.1952, 0.657], ["O", 0.3313, 0.9991, 0.2318], ["O", 0.647, 0.8642, 0.9325], ["O", 0.2157, 0.5549, 0.1964], ["O", 0.4735, 0.1942, 0.6516], ["O", 0.9137, 0.2979, 0.0881], ["Ti", 0.1786, 0.9913, 0.2581], ["Ti", 0.079, 0.6357, 0.2135], ["Ti", 0.5117, 0.8017, 0.9656], ["Ti", 0.7749, 0.9514, 0.945], ["O", 0.4801, 0.8427, 0.3253], ["O", 0.8325, 0.4244, 0.6743], ["Si", 0.8547, 0.383, 0.5408], ["Ti", 0.0164, 0.7908, 0.9629], ["O", 0.7181, 0.3772, 0.5021], ["Ti", 0.0198, 0.2939, 0.9777], ["O", 0.353, 0.3126, 0.8066], ["Ti", 0.9223, 0.533, 0.8], ["O", 0.0147, 0.6677, 0.8623], ["O", 0.8869, 0.9958, 0.5421], ["O", 0.5551, 0.2211, 0.4159], ["Si", 0.385, 0.1888, 0.7572], ["O", 0.227, 0.7852, 0.7408], ["O", 0.4637, 0.9691, 0.0256], ["Ti", 0.4807, 0.3213, 0.1313], ["O", 0.8328, 0.7065, 0.4847], ["O", 0.7938, 0.3759, 0.2924], ["O", 0.996, 0.8427, 0.7133], ["O", 0.6265, 0.2472, 0.1926], ["O", 0.5213, 0.439, 0.6007], ["O", 0.1286, 0.9148, 0.3895], ["Ti", 0.338, 0.6818, 0.1726], ["O", 0.4301, 0.7758, 0.8446], ["O", 0.1335, 0.3299, 0.7365], ["O", 0.9738, 0.5298, 0.1842], ["Ti", 0.4272, 0.5256, 0.9814], ["Ti", 0.966, 0.6296, 0.5006], ["Si", 0.409, 0.5099, 0.5677], ["O", 0.4466, 0.7909, 0.1174], ["O", 0.4534, 0.5988, 0.2273], ["O", 0.33, 0.3011, 0.2553], ["O", 0.1847, 0.2305, 0.5124], ["O", 0.7951, 0.5826, 0.8633], ["O", 0.6371, 0.4365, 0.8142], ["Ti", 0.6578, 0.3203, 0.3475]]}, "structure_after_r2scan": {"lattice_angstrom": [[11.786, -0.108, 0.022], [-0.108, 11.824, -0.035], [0.022, -0.035, 11.558]], "sites_fractional": [["O", 0.6982, 0.0944, 0.5636], ["O", 0.9329, 0.4794, 0.4704], ["O", 0.7624, 0.4735, 0.0659], ["O", 0.5556, 0.4089, 0.0133], ["O", 0.4403, 0.1021, 0.8442], ["O", 0.6125, 0.5953, 0.3962], ["Ti", 0.673, 0.6888, 0.507], ["Ti", 0.6784, 0.5227, 0.9452], ["Ti", 0.4532, 0.9366, 0.1974], ["Ti", 0.8748, 0.417, 0.1523], ["Ti", 0.826, 0.1135, 0.4794], ["Si", 0.4595, 0.8619, 0.4594], ["Ti", 0.1526, 0.2747, 0.3709], ["O", 0.3816, 0.519, 0.8473], ["O", 0.1031, 0.0056, 0.1278], ["O", 0.8765, 0.84, 0.0021], ["Ti", 0.2144, 0.3981, 0.1788], ["O", 0.5848, 0.0152, 0.2245], ["O", 0.8873, 0.2555, 0.5173], ["Ti", 0.9423, 0.9784, 0.6922], ["O", 0.0792, 0.7457, 0.098], ["O", 0.6701, 0.6106, 0.6387], ["Ti", 0.6621, 0.4595, 0.6619], ["Si", 0.5031, 0.5335, 0.3387], ["O", 0.1228, 0.1313, 0.3289], ["O", 0.559, 0.6269, 0.9828], ["O", 0.3991, 0.6224, 0.63], ["O", 0.1985, 0.5719, 0.7627], ["O", 0.3708, 0.4105, 0.1081], ["O", 0.065, 0.1501, 0.9498], ["Ti", 0.7031, 0.104, 0.1931], ["Ti", 0.5529, 0.123, 0.5281], ["O", 0.832, 0.9836, 0.8054], ["Ti", 0.3317, 0.6673, 0.7636], ["O", 0.761, 0.0522, 0.0569], ["O", 0.0926, 0.9259, 0.9216], ["O", 0.0378, 0.6806, 0.3566], ["O", 0.1598, 0.3636, 0.0317], ["Ti", 0.0959, 0.7163, 0.7105], ["O", 0.4717, 0.9956, 0.4918], ["O", 0.116, 0.7009, 0.546], ["O", 0.7924, 0.1051, 0.3238], ["O", 0.443, 0.1872, 0.0585], ["Ti", 0.2632, 0.421, 0.7688], ["O", 0.5455, 0.4142, 0.2807], ["O", 0.3233, 0.6263, 0.0327], ["O", 0.266, 0.0653, 0.9818], ["Si", 0.1312, 0.0397, 0.9935], ["O", 0.0822, 0.3619, 0.2666], ["O", 0.3316, 0.814, 0.4889], ["Si", 0.4022, 0.0804, 0.9764], ["O", 0.2355, 0.7511, 0.2731], ["O", 0.9707, 0.6068, 0.6587], ["Ti", 0.1912, 0.7819, 0.426], ["O", 0.4011, 0.5137, 0.4306], ["O", 0.568, 0.7997, 0.5187], ["O", 0.0338, 0.1015, 0.7045], ["O", 0.9701, 0.4284, 0.8747], ["O", 0.2774, 0.1422, 0.6884], ["O", 0.2991, 0.4217, 0.6165], ["Ti", 0.1409, 0.2058, 0.6695], ["O", 0.3239, 0.0071, 0.2386], ["O", 0.6484, 0.8564, 0.9346], ["O", 0.21, 0.5514, 0.2083], ["O", 0.4911, 0.1971, 0.6484], ["O", 0.9342, 0.3054, 0.0664], ["Ti", 0.1713, 0.0038, 0.2679], ["Ti", 0.0773, 0.6388, 0.2114], ["Ti", 0.5118, 0.7951, 0.9686], ["Ti", 0.7778, 0.941, 0.9465], ["O", 0.4715, 0.8414, 0.3211], ["O", 0.8294, 0.4288, 0.6697], ["Si", 0.8512, 0.3865, 0.535], ["Ti", 0.0177, 0.7965, 0.9674], ["O", 0.7168, 0.3912, 0.4931], ["Ti", 0.0427, 0.3056, 0.9531], ["O", 0.3672, 0.3091, 0.81], ["Ti", 0.919, 0.5461, 0.8003], ["O", 0.016, 0.6776, 0.8606], ["O", 0.9004, 0.9977, 0.5404], ["O", 0.5807, 0.2164, 0.4077], ["Si", 0.3944, 0.1899, 0.7485], ["O", 0.2336, 0.7806, 0.7385], ["O", 0.463, 0.9675, 0.0232], ["Ti", 0.5004, 0.3173, 0.1202], ["O", 0.8279, 0.7038, 0.4836], ["O", 0.8053, 0.3634, 0.2836], ["O", 0.0115, 0.8456, 0.7002], ["O", 0.6373, 0.2463, 0.1864], ["O", 0.5209, 0.4338, 0.6015], ["O", 0.1294, 0.9122, 0.3912], ["Ti", 0.3383, 0.6806, 0.1795], ["O", 0.4323, 0.7656, 0.8464], ["O", 0.1389, 0.3203, 0.7814], ["O", 0.9689, 0.5421, 0.167], ["Ti", 0.4281, 0.5207, 0.9945], ["Ti", 0.9623, 0.6307, 0.4958], ["Si", 0.4063, 0.4977, 0.5704], ["O", 0.4349, 0.7928, 0.1154], ["O", 0.4551, 0.6007, 0.2307], ["O", 0.2827, 0.3108, 0.2949], ["O", 0.134, 0.2709, 0.5298], ["O", 0.7927, 0.5981, 0.8684], ["O", 0.6437, 0.4395, 0.8135], ["Ti", 0.6645, 0.3306, 0.3413]]}, "run_times": ["r²SCAN and HSE06 on the channel's crystal in our DFT code (4 atoms): 11 s on 16 vCPUs (Intel Xeon).", "melt and quench of the insulator on the channel with PET-MAD, 10 runs (282 atoms): 708 to 1,618 s each on 16 vCPUs (AMD EPYC, Intel Xeon).", "r²SCAN relaxation of the stack in our DFT code, 10 runs (372 atoms): 332 to 1,210 s each on 16 vCPUs (AMD EPYC, Intel Xeon).", "melt, quench and vibrations of the glass with PET-MAD, on its energy's gradient, 6 runs (105 atoms): 3,309 to 5,382 s each on 4 vCPUs (AMD EPYC, Intel Xeon).", "r²SCAN relaxation of the glass in our DFT code, 6 runs (105 atoms): 160 to 700 s each on 16 vCPUs (AMD EPYC).", "levels of the glass in our DFT code, once with HSE06 and twice with dielectric-dependent PBE0, 6 runs (105 atoms): 289 to 649 s each on 16 vCPUs (AMD EPYC, Intel Xeon)."]}